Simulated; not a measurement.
{"formula": "Sr5YS6", "space_group": "C2/m", "property": "Bader charges", "method": {"name": "r²SCAN+rVV10, with Bader's analysis of the density", "program": "our DFT code", "known_error": "In our tests on over 100 crystals, our DFT code's and VASP's mean charges of an element differed by 0.01 e in the median, and by about 0.3 e at most, in perchlorates, where our DFT code's match a calculation with all the electrons."}, "notes": ["A Bader charge is not an oxidation state: in a salt it's usually smaller, and in an alloy it also counts how the atoms share the space.", "Our own script averages the atoms' charges, and gives any maximum of the density on a bond between two like atoms of a non-metal or metalloid to those atoms.", "Electrons between the atoms, as in an electride, count as an atom's unless the density has a maximum there."], "values": {"mean_charges_e": {"Sr": 1.47, "Y": 1.95, "S": -1.55}, "mean_basin_volumes_Å3": {"Sr": 18.7, "Y": 15.6, "S": 33.4}}, "structure": {"cell": {"a": 7.243, "b": 12.529, "c": 7.234, "beta": 109.52}, "sites": [["Sr", "2a", 0, 0, 0], ["Sr", "4g", 0, 0.3305, 0], ["Sr", "4h", 0, 0.1662, 0.5], ["Y", "2d", 0, 0.5, 0.5], ["S", "4i", 0.2632, 0, 0.7411], ["S", "8j", 0.2391, 0.3409, 0.7403]], "relaxed_in": "r²SCAN+rVV10", "starting_structure": "a calculated one from the Alexandria database"}, "ground_state": {"method": "r²SCAN+rVV10", "program": "our DFT code", "energy_above_hull_meV_per_atom": 26, "magnetic_order": "none"}, "notes_on_the_results": {"notes": ["The remaining notes are on the crystal's structure and ground state.", "The ground state's Fermi level lies about 0.7 eV above a gap of about 2.6 eV, with 1 electron between them for every 12 atoms."]}, "run_times": {"this_property": ["Our DFT code, r²SCAN+rVV10 single point with Bader charges (12 atoms, 288 k-points): 18 s on 16 vCPUs (AMD EPYC)."]}}